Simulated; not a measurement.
{"material": "amorphous SiO₂/largely crystalline HfO₂ with an oxide layer of 50% Ra and 50% Yb", "family": "dipole layers between amorphous silica and largely crystalline hafnia", "design": {"dopant": "Yb", "codopant": "Ra", "share": 50}, "added_cations_1e14_per_cm2": {"Ra": 3.63, "Yb": 3.63}, "method": "Learned potentials made this structure. NEP89 quenched the two films, and PET-MAD relaxed them, and then, with every mass set to 25 u, melted the middle of the stack at 5000 K, held it at 3200 K for 4.5 ps, cooled it to 1400 K in 9 ps and then to 100 K, and relaxed it. r²SCAN in VASP at 420 eV (PAW, Γ point, dipole correction) then relaxed it for up to 12 steps, towards 0.12 eV/Å. Atoms tagged 0 stayed where the potentials put them, and those tagged 2 moved as one body. A threshold shift is the vacuum step of a blank, which is the same stack with a layer of HfO₂, less this stack's. The learned potential is poor for open 4f shells, so it melted Lu in place of Yb, and only the DFT relaxation tells the two apart. There Yb is trivalent, with its 4f electrons held in the core, so their levels are left out of the gap. Our DFT code has no PAW file of Eu, Gd or Yb with 4f in the core, so VASP calculated these cells. The undoped ones are our DFT code's.", "check_against_measurements": "This method missed its check: for six elements, differences between mean shifts were 0.32 V off, where 0.25 was allowed and predicting no change gives 0.44. That supports a large change's direction, and not its size. The other quantities are unchecked. No measured shift was compared for Ra. No measured shift was compared for Yb.", "limits": "There is no silicon channel, gate metal or fixed charge, and the layer was put at the interface by hand. The potentials have no explicit long-range electrostatics. PET-MAD's energies favour large dipoles more than r²SCAN's do, so it probably exaggerates differences between layers. The slab's free faces can set its gap. The melt's height is fixed by an assumed volume for each oxide, which the added thickness mostly repeats.", "note": "This is one small glass. Its step scatters from glass to glass by 0.6 to 1.2 V, depending on the layer, so only the mean of many is a prediction. A state's shares are of its weight inside VASP's PAW spheres, and another division would give other shares.", "zero_of_the_shifts": "The blank only adds HfO₂ to HfO₂, which should shift nothing, yet its vacuum step lies 0.26 ± 0.05 V from that of the stack with no layer, for an unknown cause. So the zero of these shifts is unsure by about that much, and those from the blank were mostly more negative than the measured ones.", "threshold_shift_of_all_cells_V": {"mean": -0.791, "standard_error": 0.085, "cells": 128, "mean_from_the_stack_with_no_layer": -0.526}, "r2SCAN": {"vacuum_step_hafnia_less_silica_eV": -1.109, "slab_gap_eV": 4.315, "highest_filled_state_shares": {"O": 0.95, "Si": 0.01, "Hf": 0.0, "Yb": 0.01, "Ra": 0.03}, "lowest_empty_state_shares": {"O": 0.14, "Si": 0.0, "Hf": 0.85, "Yb": 0.0, "Ra": 0.0}, "threshold_shift_V": -0.181, "largest_force_left_eV_per_angstrom": 0.426, "dopants": {"Ra": {"effective_coordination_number": 5.56, "oxygen_bond_angstrom": 2.805, "share_of_its_oxygens_on_Si": 0.42, "share_of_its_oxygens_on_Hf": 0.63}, "Yb": {"effective_coordination_number": 5.21, "oxygen_bond_angstrom": 2.231, "share_of_its_oxygens_on_Si": 0.81, "share_of_its_oxygens_on_Hf": 0.19}}, "Si_O_Si_bridges": 41, "oxygens_on_one_Si": 14, "O_O_bonds": 0}, "structure_from_the_learned_potentials": {"cell_angstrom": [10.5, 10.5, 30.0], "elements": "O O O Si O Si Si Si Si O O O Si O O Si O O Si O Si O O Si O Si O Si O Si O O O O O Si O O Si O Si O O O O O O Si O O O O O O O Si O Si Si Si Si O Si O O O O O Si O O O O Hf O Hf Hf O O O O O O O O O Hf Hf O O O Hf O Hf O O O O Hf O Hf O O O Hf O Hf Hf O O O O Hf Hf Hf O Hf Hf O Hf O O O Hf Hf Hf O O O Hf O Hf O O O O O O O O Hf O O O O Yb Ra Yb O Yb O O Yb O O Ra Ra O O O O Ra", "tags": "101001111001011111000011000010001111110101010010000100011110101101010100221221221222211121211122222122112111212212211112111122121221112121111222111111111111111111", "positions_angstrom": [[2.824, 5.194, 10.41], [8.64, 5.703, 7.73], [2.233, 9.795, 9.395], [5.654, 4.928, 6.92], [6.681, 10.021, 9.029], [5.398, 0.417, 8.84], [9.488, 3.63, 11.079], [2.856, 7.512, 13.474], [1.611, 4.828, 9.471], [6.353, 4.644, 8.366], [8.553, 8.902, 7.612], [1.138, 2.618, 13.196], [1.719, 0.686, 8.711], [6.154, 3.434, 11.314], [8.81, 7.478, 12.452], [10.136, 0.64, 10.774], [4.42, 9.809, 8.134], [0.199, 10.359, 12.087], [2.967, 1.622, 6.142], [2.766, 3.223, 5.831], [8.082, 9.222, 9.109], [2.188, 3.916, 8.2], [7.973, 7.813, 9.919], [1.342, 3.317, 14.672], [8.873, 7.211, 5.583], [7.969, 4.474, 8.577], [9.904, 9.843, 5.571], [2.728, 4.519, 6.784], [8.679, 4.116, 12.425], [0.227, 0.651, 6.112], [0.451, 7.987, 6.952], [4.494, 1.259, 5.648], [8.562, 4.409, 10.022], [9.216, 10.153, 9.877], [6.907, 5.901, 11.59], [3.424, 8.798, 8.909], [1.054, 1.292, 10.088], [6.399, 8.437, 11.818], [8.563, 2.838, 6.189], [3.633, 0.856, 14.191], [8.208, 5.837, 6.159], [4.997, 1.153, 10.224], [2.876, 1.287, 7.736], [5.799, 1.409, 12.785], [8.455, 3.114, 7.803], [5.592, 3.574, 6.055], [2.178, 9.017, 13.358], [9.53, 8.482, 6.398], [0.432, 0.506, 7.727], [6.58, 5.996, 6.112], [1.726, 0.815, 5.45], [3.331, 7.134, 14.949], [4.114, 5.325, 7.046], [0.811, 6.047, 8.738], [7.326, 1.817, 5.774], [7.57, 7.371, 11.442], [4.316, 9.912, 12.204], [4.991, 0.201, 13.54], [4.81, 8.45, 11.645], [1.43, 6.865, 7.486], [5.141, 2.178, 11.497], [1.761, 5.754, 6.335], [6.987, 4.436, 12.324], [0.545, 4.129, 10.682], [8.563, 4.352, 5.503], [4.149, 7.288, 12.527], [5.712, 1.647, 7.887], [4.278, 8.243, 10.149], [5.797, 2.002, 6.316], [9.343, 2.027, 11.048], [2.737, 7.598, 8.117], [9.898, 2.016, 5.808], [8.216, 3.0, 22.737], [9.689, 10.0, 24.122], [9.575, 1.111, 20.539], [9.691, 3.0, 24.122], [1.852, 8.249, 23.018], [3.856, 6.198, 19.701], [0.485, 4.748, 24.489], [2.965, 6.499, 22.734], [4.506, 0.963, 20.285], [5.686, 6.501, 22.54], [8.544, 1.251, 24.55], [3.293, 4.75, 24.548], [8.214, 6.503, 22.738], [2.603, 8.086, 17.256], [2.583, 4.75, 19.061], [2.941, 1.362, 19.107], [0.484, 8.25, 24.492], [6.532, 4.725, 20.782], [5.685, 10.0, 22.541], [5.964, 10.005, 20.356], [1.477, 4.635, 20.85], [0.07, 6.593, 20.516], [0.439, 2.999, 22.534], [5.733, 1.249, 24.497], [2.967, 3.0, 22.733], [8.545, 8.252, 24.55], [4.439, 2.998, 24.124], [1.604, 1.393, 20.853], [7.102, 1.251, 23.026], [3.292, 1.25, 24.547], [4.684, 8.58, 19.565], [1.992, 9.986, 19.11], [7.104, 4.751, 23.024], [3.928, 3.283, 19.439], [5.756, 6.669, 20.297], [0.255, 9.938, 20.329], [0.436, 9.998, 22.535], [2.684, 4.811, 17.123], [0.437, 6.5, 22.535], [8.546, 4.752, 24.549], [7.942, 4.652, 18.953], [7.1, 8.251, 23.027], [1.854, 4.748, 23.018], [9.902, 10.217, 18.459], [2.757, 8.019, 19.21], [10.304, 3.222, 17.095], [0.117, 7.714, 15.091], [4.436, 9.999, 24.125], [1.261, 6.46, 18.861], [6.748, 2.999, 18.713], [9.12, 1.708, 16.829], [8.482, 1.065, 18.707], [1.853, 1.25, 23.018], [9.69, 6.5, 24.121], [9.333, 5.038, 20.364], [5.734, 4.749, 24.494], [3.691, 0.931, 17.381], [4.437, 6.498, 24.124], [5.688, 2.999, 22.54], [5.663, 2.794, 20.389], [6.876, 10.33, 18.605], [2.701, 4.185, 14.422], [3.292, 8.25, 24.546], [1.649, 8.173, 20.916], [0.484, 1.251, 24.489], [6.968, 1.281, 20.88], [1.33, 2.92, 18.682], [6.842, 8.247, 20.94], [0.186, 2.89, 20.491], [2.964, 10.0, 22.734], [8.213, 10.001, 22.737], [5.732, 8.25, 24.499], [9.637, 8.271, 20.356], [0.184, 8.207, 13.031], [0.989, 10.087, 16.342], [1.764, 6.416, 16.084], [9.028, 4.847, 17.258], [2.365, 4.362, 12.248], [3.587, 2.545, 11.845], [9.323, 2.99, 18.972], [2.264, 0.754, 12.524], [1.643, 6.527, 12.92], [5.875, 9.833, 14.496], [4.669, 3.06, 15.81], [5.174, 9.071, 16.721], [6.806, 6.307, 18.673], [6.483, 4.448, 13.834], [0.221, 4.394, 15.272], [1.298, 2.253, 15.896], [8.454, 5.957, 14.934]]}, "structure_after_r2SCAN": {"cell_angstrom": [10.5, 10.5, 30.0], "elements": "O O O Si O Si Si Si Si O O O Si O O Si O O Si O Si O O Si O Si O Si O Si O O O O O Si O O Si O Si O O O O O O Si O O O O O O O Si O Si Si Si Si O Si O O O O O Si O O O O Hf O Hf Hf O O O O O O O O O Hf Hf O O O Hf O Hf O O O O Hf O Hf O O O Hf O Hf Hf O O O O Hf Hf Hf O Hf Hf O Hf O O O Hf Hf Hf O O O Hf O Hf O O O O O O O O Hf O O O O Yb Ra Yb O Yb O O Yb O O Ra Ra O O O O Ra", "tags": "101001111001011111000011000010001111110101010010000100011110101101010100221221221222211121211122222122112111212212211112111122121221112121111222111111111111111111", "positions_angstrom": [[2.754, 5.152, 10.492], [8.64, 5.703, 7.73], [2.181, 9.781, 9.382], [5.654, 4.928, 6.92], [6.681, 10.021, 9.029], [5.4, 0.436, 8.88], [9.43, 3.617, 11.108], [2.821, 7.522, 13.552], [1.584, 4.808, 9.493], [6.353, 4.644, 8.366], [8.553, 8.902, 7.612], [0.972, 2.62, 13.23], [1.719, 0.686, 8.711], [6.068, 3.449, 11.352], [8.68, 7.491, 12.496], [10.127, 0.64, 10.769], [4.41, 9.808, 8.211], [0.185, 10.332, 12.068], [2.967, 1.622, 6.142], [2.766, 3.223, 5.831], [8.082, 9.222, 9.109], [2.188, 3.916, 8.2], [7.964, 7.828, 9.925], [0.908, 3.309, 14.734], [8.873, 7.211, 5.583], [7.969, 4.474, 8.577], [9.904, 9.843, 5.571], [2.728, 4.519, 6.784], [8.591, 4.12, 12.418], [0.227, 0.651, 6.112], [0.451, 7.987, 6.952], [4.494, 1.259, 5.648], [8.55, 4.391, 10.013], [9.215, 10.16, 9.858], [6.84, 5.914, 11.473], [3.397, 8.791, 8.953], [1.031, 1.303, 10.069], [6.341, 8.498, 11.774], [8.563, 2.838, 6.189], [3.591, 0.879, 14.308], [8.208, 5.837, 6.159], [4.982, 1.172, 10.257], [2.876, 1.287, 7.736], [5.753, 1.406, 12.834], [8.455, 3.114, 7.803], [5.592, 3.574, 6.055], [2.097, 9.008, 13.444], [9.53, 8.482, 6.398], [0.432, 0.506, 7.727], [6.58, 5.996, 6.112], [1.726, 0.815, 5.45], [3.19, 7.113, 15.052], [4.114, 5.325, 7.046], [0.811, 6.047, 8.738], [7.326, 1.817, 5.774], [7.49, 7.391, 11.429], [4.238, 9.958, 12.292], [4.954, 0.234, 13.642], [4.744, 8.503, 11.72], [1.43, 6.865, 7.486], [5.078, 2.178, 11.561], [1.761, 5.754, 6.335], [6.915, 4.496, 12.313], [0.492, 4.116, 10.697], [8.563, 4.352, 5.503], [4.168, 7.347, 12.674], [5.712, 1.647, 7.887], [4.148, 8.237, 10.252], [5.797, 2.002, 6.316], [9.312, 2.011, 11.058], [2.737, 7.598, 8.117], [9.898, 2.016, 5.808], [7.588, 2.772, 22.814], [9.061, 9.771, 24.198], [9.0, 0.898, 20.587], [9.063, 2.771, 24.198], [1.224, 8.02, 23.095], [3.269, 5.998, 19.851], [-0.143, 4.519, 24.566], [2.337, 6.27, 22.811], [3.941, 0.73, 20.337], [5.058, 6.272, 22.617], [7.916, 1.022, 24.627], [2.665, 4.521, 24.625], [7.586, 6.274, 22.814], [2.049, 7.834, 17.348], [2.011, 4.56, 19.179], [2.333, 1.159, 19.266], [-0.144, 8.021, 24.569], [5.956, 4.489, 20.881], [5.057, 9.771, 22.617], [5.391, 9.776, 20.406], [0.88, 4.406, 20.966], [-0.501, 6.372, 20.606], [-0.19, 2.77, 22.61], [5.105, 1.02, 24.574], [2.339, 2.771, 22.81], [7.916, 8.023, 24.627], [3.811, 2.77, 24.201], [0.998, 1.197, 20.953], [6.474, 1.022, 23.102], [2.664, 1.022, 24.624], [4.117, 8.37, 19.595], [1.397, 9.766, 19.241], [6.476, 4.522, 23.1], [3.339, 3.063, 19.563], [5.17, 6.44, 20.357], [-0.352, 9.694, 20.412], [-0.192, 9.77, 22.611], [2.269, 4.718, 17.276], [-0.192, 6.271, 22.612], [7.917, 4.524, 24.626], [7.368, 4.413, 19.02], [6.472, 8.022, 23.104], [1.226, 4.519, 23.095], [9.295, 9.925, 18.568], [2.183, 7.809, 19.281], [9.765, 3.058, 17.13], [-0.06, 7.625, 15.041], [3.808, 9.77, 24.201], [0.71, 6.231, 19.017], [6.166, 2.768, 18.802], [8.689, 1.47, 16.897], [7.961, 0.844, 18.749], [1.225, 1.021, 23.094], [9.062, 6.271, 24.198], [8.763, 4.814, 20.415], [5.106, 4.52, 24.571], [2.969, 0.776, 17.498], [3.809, 6.27, 24.201], [5.06, 2.77, 22.616], [5.081, 2.567, 20.477], [6.315, 10.165, 18.696], [2.224, 4.295, 14.589], [2.664, 8.021, 24.623], [1.056, 7.95, 21.008], [-0.144, 1.022, 24.566], [6.353, 1.057, 21.001], [0.75, 2.762, 18.761], [6.228, 8.017, 21.028], [-0.415, 2.696, 20.559], [2.336, 9.771, 22.811], [7.585, 9.772, 22.814], [5.104, 8.021, 24.576], [9.045, 8.035, 20.479], [0.122, 8.094, 13.019], [0.465, 9.981, 16.513], [1.504, 6.21, 15.921], [8.407, 4.586, 17.313], [2.256, 4.301, 12.333], [3.508, 2.51, 11.931], [8.757, 2.771, 19.02], [2.198, 0.718, 12.678], [1.657, 6.516, 12.924], [5.79, 9.844, 14.616], [4.032, 2.924, 16.232], [4.502, 9.031, 16.698], [6.187, 6.014, 18.74], [6.378, 4.615, 13.793], [-0.26, 4.317, 15.347], [0.837, 2.188, 15.906], [8.066, 6.102, 15.125]]}, "run_times": ["melt and quench of 2 cells with the learned potential PET-MAD, 64 runs (162 atoms): 2,057 to 6,083 s each on 4 vCPUs (AMD EPYC, Intel Xeon).", "r²SCAN relaxation in VASP, 128 runs (162 atoms): 1,213 to 7,098 s each on 16 vCPUs (AMD EPYC, Intel Xeon).", "HSE06 single point in VASP, 4 runs (162 atoms): 1,849 to 2,240 s each on 16 vCPUs (AMD EPYC, Intel Xeon)."]}